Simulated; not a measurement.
{"fragment": "CO2", "formula": "CO2", "covered_by": "CO*, 8 in the cell, or 7.3 a nm²", "face": "Ir(211)", "about": "Part of a network of reactions for the thermal atomic layer deposition of Ir on itself. The slab was cut from the crystal at rev-vdW-DF2's lattice (a = 3.859 Å), and is 8.5 Å thick, with its lowest 50% of atoms held. It has (111) terraces three atoms wide, between (100) steps. In rev-vdW-DF2's tests of this slab with Cl, CO and an adatom, a finer k-mesh than the energies' moved an energy of adsorption by up to 0.008 eV (0.4%), a wider cell (where the site was the same) by 0.009 eV (0.5%), and more held layers by 0.02 eV (1.2%), where the percentages are of those energies' mean size.", "method": "Plane-wave PAW DFT in our DFT code. rev-vdW-DF2 made the structures and vibrations, from starts that learned potentials proposed, and r²SCAN+rVV10, optB88-vdW and RPBE are single points on those structures. optB88-vdW is close kin to rev-vdW-DF2, so their agreement shows little. RPBE has no dispersion, so it binds large fragments too weakly, to the slab and to each other. A star marks what is adsorbed. Energies are electronic, with no zero-point energy unless they say so. PET-MAD ran with D3 dispersion. The slab is Ir72, with its lowest 36 atoms held, in a cell of 1.09 nm² by 27.5 Å, with a dipole correction. Its k-mesh is 2×2 shifted for structures and 3×3 shifted for energies, which are extrapolated from a Gaussian smearing of 0.2 eV. Each energy had a search for lower electronic states. rev-vdW-DF2's also tested for a magnet, and the other methods have spin only where it found one. In a bond or a structure the slab's atoms are marked (s) and the layer's (l), and z is from the slab's highest atom under the layer alone. Atoms count as bonded within 1.22 times the sum of their covalent radii plus 0.1 Å, and hollows of different stacking aren't told apart. Wavenumbers are with the slab held still, so by the reduced mass the stretch of a bond to one of its atoms is too low, by up to about half where that atom is much the lighter. The layer is held still too, so the stretch of a heavy atom's bond to one of its light atoms can be several times too low. The layer's copies are spectators, and whatever the equation names is added to them. Every structure has that same count, which stay whole on the slab but are arranged anew, and its energy is taken against the layer alone, as its own search arranged it, which needn't be the lowest way. What is added can squeeze the spectators into the rest of a small cell, which can cost more than on a wide face at this coverage. Only a metal atom that is added, bare or in a complex, may bond to spectators, and not if one of its ligands is their like. Any other bond to one counts as another species, and so as another step. Whether such a layer would form, or last at a process's temperature, isn't tested here.", "the_layer_alone_in_rev-vdW-DF2": {"copies_by_their_bonds": {"C to 1 Ir": 8}}, "known_errors": ["Against 9 binding energies of H, O and small molecules on Ru, Rh and Ir, derived from measurements, the mean absolute error was 0.33 eV (29% of the mean size) in rev-vdW-DF2, 0.49 (43%) in r²SCAN+rVV10, 0.33 (29%) in optB88-vdW and 0.29 (25%) in RPBE. In rev-vdW-DF2, all of them were too strong. RPBE's error is mostly that of NH₃ and two alkanes, which it binds too weakly or not at all. In rev-vdW-DF2, 7 differences between them of over 0.2 eV (0.61 on average) were 25% off, and 100% had the right sign. So rev-vdW-DF2 missed our pass mark (0.2 eV and 25%, with differences under 50% off and 85% right in sign). Trends between faces are barely tested. No measured case had a halogen, a precursor or a large ligand, or was on Mo or a compound.", "That check is of clean faces. Among spectators only two values were checked, water's binding among O on Ru and CO's barrier to burning among O on Rh (with 0.44 of a layer, against the measured 0.5), and the mean absolute error was 0.18 eV (20% of the mean size) in rev-vdW-DF2, 0.33 (37%) in r²SCAN+rVV10, 0.18 (21%) in optB88-vdW and 0.27 (30%) in RPBE. These are too few for a pass.", "A lower arrangement may exist. A fragment that is no step's reactant has seldom had such a start.", "Of 161 random states and tops on covered faces, a search twice as long from another seed found one lower by over 0.1 eV for 29 (18%), by 1.12 eV at most, and only a higher one for 25. It found one for 1 of the 2 that had none.", "In 14 random cases with no spin in the narrower cells, VASP's r²SCAN+rVV10 gave the saddles' heights over their two ends within 0.008 eV of this program's on average (1.0% of their mean size), and 0.04 eV at worst."], "search": "The learned potential PET-MAD relaxed 68 starts, and then 32 changes to the lowest. Another learned potential relaxed the lowest again. DFT relaxed 5 of the proposed structures.", "reaction": "CO2(g) → CO2*", "its_energy_eV": {"covered": {"rev-vdW-DF2": -0.36, "r²SCAN+rVV10": -0.68, "optB88-vdW": -0.33, "RPBE": 0.8, "range": "1.48 eV, 273% of their mean size (0.35 eV without RPBE)", "signs": "differ, but only by RPBE's"}, "clean": {"rev-vdW-DF2": -0.62, "r²SCAN+rVV10": -0.79, "optB88-vdW": -0.61, "RPBE": -0.07}}, "rise_from_the_clean_face_eV": {"rev-vdW-DF2": 0.26, "r²SCAN+rVV10": 0.12, "optB88-vdW": 0.28, "RPBE": 0.87, "range": "0.75 eV, 196% of their mean size (0.16 eV without RPBE)", "signs": "agree"}, "in_rev-vdW-DF2": {"bonded": "O to 1 Ir (×2); C to 1 Ir", "bonded_on_the_clean_face": "C to 1 Ir; O to 1 Ir", "bonds_to_the_slab_Å": {"O1–Ir(s)": [2.14], "C2–Ir(s)": [2.03], "O3–Ir(s)": [2.12]}, "own_bonds_Å": {"O1–C2": 1.27, "C2–O3": 1.27}, "bader_charge_e": -0.64, "bader_charges_e": {"O1": -1.03, "C2": 1.41, "O3": -1.02}, "work_function_eV": {"the_layer_alone": 6.35, "with_it": 6.42}, "wavenumbers_cm-1": "163 205 274 369 388 538 740 1188 1434", "to_the_nearest_spectators_Å": ["O3–C(l) 2.84", "O3–C(l) 2.91", "O1–C(l) 3.11"], "structure_Å": "O1 0.00 0.00 1.06; C2 -0.19 -1.19 0.64; O3 -0.57 -2.14 1.39; Ir(s) 0.33 1.00 -0.80; Ir(s) -0.03 -1.56 -1.35; Ir(s) -1.47 -3.40 -0.06; C(l) -3.34 -1.67 1.82; C(l) 0.49 -4.81 1.82; C(l) -2.18 2.22 1.14"}, "run_times": ["a search for a fragment's layers with the learned potential PET-MAD (116 atoms): 2,679 s on 16 vCPUs (AMD EPYC).", "anneals by molecular dynamics, and relaxations with a learned potential, and not DFT (88 atoms): 122 s on one shared H100.", "relaxations with a learned potential, and not DFT, 2 runs (88 to 91 atoms): 2 to 3 s each on one shared H100.", "rev-vdW-DF2 relaxation of a slab in our DFT code, 10 runs (88 to 91 atoms): 79 to 565 s each on 16 vCPUs (AMD EPYC, Intel Xeon).", "rev-vdW-DF2 single point on a slab in our DFT code, with a search for lower electronic states, 6 runs (88 to 91 atoms): 42 to 1,258 s each on 16 vCPUs (AMD EPYC, Intel Xeon).", "a search for a fragment's poses with the learned potential PET-MAD (75 atoms): 327 s on 16 vCPUs (AMD EPYC).", "a search for a fragment's poses among spectators with the learned potential PET-MAD (91 atoms): 346 s on 16 vCPUs (AMD EPYC).", "r²SCAN+rVV10 single point on a slab in our DFT code, with a search for lower electronic states, 3 runs (88 to 91 atoms): 165 to 367 s each on 16 vCPUs (AMD EPYC, Intel Xeon).", "optB88-vdW single point on a slab in our DFT code, with a search for lower electronic states, 3 runs (88 to 91 atoms): 55 to 150 s each on 16 vCPUs (AMD EPYC, Intel Xeon).", "RPBE single point on a slab in our DFT code, with a search for lower electronic states, 3 runs (88 to 91 atoms): 47 to 64 s each on 16 vCPUs (AMD EPYC).", "rev-vdW-DF2 force constants of an adsorbate by finite differences in our DFT code (91 atoms): 381 s on 16 vCPUs (AMD EPYC)."]}